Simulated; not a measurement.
{"formula": "In2PuO6", "space_group": "P4_2/mnm", "property": "Bader charges", "method": {"name": "r²SCAN+U (U = 1 eV on Pu), with Bader's analysis of the density", "program": "our DFT code", "known_error": "In our tests on over 100 crystals, our DFT code's and VASP's mean charges of an element differed by 0.01 e in the median, and by about 0.3 e at most, in perchlorates, where our DFT code's match a calculation with all the electrons."}, "notes": ["A Bader charge is not an oxidation state: in a salt it's usually smaller, and in an alloy it also counts how the atoms share the space.", "Our own script averages the atoms' charges, and gives any maximum of the density on a bond between two like atoms of a non-metal or metalloid to those atoms.", "The values leave out spin–orbit coupling.", "The remaining notes are on the crystal's structure and ground state.", "With spin–orbit coupling a gap in r²SCAN+U is usually too narrow, so it needn't be nearer the real one than the gap without.", "r²SCAN+U can choose the wrong magnetic order, or give one to a crystal that really has none."], "caution": "The crystal's structure or ground state is in some doubt; see the notes after the results.", "structure": {"cell": {"a": 4.956, "c": 9.844}, "sites": [["In", "4e", 0, 0, 0.335], ["Pu", "2a", 0, 0, 0], ["O", "4f", 0.2991, 0.2991, 0], ["O", "8j", 0.3087, 0.3087, 0.3402]], "relaxed_in": "r²SCAN+U (U = 1 eV on Pu)", "starting_structure": "a calculated one from the Alexandria database"}, "values": {"mean_charges_e": {"In": 2.03, "Pu": 2.73, "O": -1.13}, "mean_basin_volumes_Å3": {"In": 11.7, "Pu": 13.9, "O": 13.9}}, "ground_state": {"method": "r²SCAN+U", "program": "our DFT code", "energy_above_hull_meV_per_atom": 121, "magnetic_order": "ferromagnetic"}, "notes_on_the_results": {"notes": ["The remaining notes are on the crystal's structure and ground state.", "The ground state's moments on plutonium are the spins alone, without the orbital moments that spin–orbit coupling brings. The real moments on plutonium, and their order, may be quite different, or they may vanish.", "The gap depends on the magnetic order: on the k-points of the final runs in r²SCAN+U, an order with opposed spins at +2.6 meV per Pu has a gap about 0.3 eV wider than the given order's."]}, "run_times": {"this_property": ["Our DFT code, r²SCAN+U single point with Bader charges (18 atoms, 192 k-points, spin-polarised): 35 s on 16 vCPUs (Intel Xeon)."]}}